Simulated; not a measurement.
{"formula": "Mg2MnB6", "space_group": "Pbam", "property": "orbital make-up of the electronic states", "method": {"name": "r²SCAN, with Löwdin's projections of the states", "program": "our DFT code", "known_error": "In our tests on 61 crystals, our DFT code and VASP agreed within 0.05 eV on a centre and 1 point on a share nine times in ten, but another choice of orbitals often changes a share by 10 to 60% of itself, and typically moves a centre by 0.1 eV, or by 0.3 for an early metal's d and 0.7 for a metal's p."}, "notes": ["Our DFT code projects the states on free atoms' orbitals, made orthogonal by Löwdin's method, and our own script averages over energy, so counts and shares are approximate.", "A shell's centre is the mean energy of the middle 80% of its filled states, over all its element's atoms, and its marks are the means around their 10% and 90% points. Its count includes its share of the bonds, so a formally empty shell has one too.", "Energies are from the Fermi level, and states are counted down to −12 eV, or −17 for B 2p. A shell may have gaps between its marks, so its centre is a mean and needn't be a level. Weight in a distant band can pull a mark far out, and the centre too.", "Densities of states are of both spins, and are converged to about 5%, except beside narrow peaks and in dips. Those at the Fermi level are averaged over about 0.1 eV, so beside a steep edge they take in its tail.", "The rest of the states lies in shells that aren't named, such as most elements' outer s, or in no orbital, as between the atoms. Most metals' empty p shells aren't projected on, so their neighbours' counts and shares take in part of that weight.", "The remaining notes are on the crystal's structure and ground state.", "r²SCAN can give a metal moments that are too large, or that the real one lacks, and can choose the wrong order."], "values": {"filled_shells": {"Mn 3d": {"electrons_per_atom": 5.7, "centre_eV": -2.99, "lower_mark_eV": -6.0, "upper_mark_eV": -1.0}, "B 2p": {"electrons_per_atom": 2.8, "centre_eV": -4.43, "lower_mark_eV": -9.5, "upper_mark_eV": -1.3}}, "states_at_the_fermi_level_per_eV_per_atom": 0.095, "mean_states_per_eV_per_atom_in_ranges_from_the_fermi_level": {"−1.5 to 0 eV": 0.23, "−0.3 to 0 eV": 0.11, "0 to 0.3 eV": 0.094, "0 to 1.5 eV": 0.24}, "shares_at_the_fermi_level_percent": {"B 2p": 60, "Mn 3d": 34, "the rest": 6}, "states_at_the_fermi_level_per_eV_per_atom_of_its_element": {"Mn 3d": 0.29, "B 2p": 0.086}}, "structure": {"cell": {"a": 8.849, "b": 11.067, "c": 3.292}, "sites": [["Mg", "4g", 0.0559, 0.1288, 0], ["Mg", "4g", 0.1754, 0.4142, 0], ["Mn", "4g", 0.1421, 0.681, 0], ["B", "4h", 0.0186, 0.2886, 0.5], ["B", "4h", 0.0551, 0.5652, 0.5], ["B", "4h", 0.095, 0.9741, 0.5], ["B", "4h", 0.1306, 0.8186, 0.5], ["B", "4h", 0.2046, 0.2383, 0.5], ["B", "4h", 0.2455, 0.0795, 0.5]], "relaxed_in": "r²SCAN", "starting_structure": "a calculated one from the Open Quantum Materials Database"}, "ground_state": {"method": "r²SCAN", "program": "our DFT code", "energy_above_hull_meV_per_atom": 0, "magnetic_order": "antiferromagnetic"}, "notes_on_the_results": {"notes": ["Within 1.5 eV of the Fermi level the density of states, per eV and atom and averaged over about 0.1 eV, is highest (0.40) at the upper end of that range. Within 1.5 eV of the Fermi level it is lowest (0.093) at +0.20 eV."]}, "run_times": {"this_property": ["Our DFT code, r²SCAN single point with density of states (36 atoms, 176 k-points, 960-point k-mesh for the density of states, spin-polarised): 5.7 min on 16 vCPUs (AMD EPYC)."]}}